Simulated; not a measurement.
{"formula": "Ca3Al2(SO4)(OH)2F8·2H2O", "space_group": "C2/c", "property": "spin–orbit splittings at the band edges", "method": {"name": "r²SCAN with spin–orbit coupling", "program": "dft", "known_error": "In our tests on 11 semiconductors with no atom heavier than tellurium, r²SCAN's split-off energies were typically 5% under the measured ones (in Carrier and Wei, arXiv:cond-mat/0403409), while its gaps are usually too narrow, and its spin splittings have had only one test against measurement (Sakano et al., arXiv:1205.3005)."}, "notes": ["The bands, and so the gap, were made self-consistent with spin–orbit coupling, with no atom moved.", "The crystal has an inversion, which with time reversal keeps every level twofold, so no band's spins are split.", "Coordinates of k are in the reciprocal axes of the conventional cell.", "The remaining notes are on the crystal's structure and ground state.", "The gap in r²SCAN is typically 20 to 30% too narrow, by our tests."], "values": {"r²SCAN_gap_without_the_coupling_eV": 6.61, "r²SCAN_gap_with_the_coupling_eV": 6.61, "valence_top_at": "near k = (0.42, 0.42, 0.08)", "conduction_bottom_at": "Γ", "valence_spin_splitting_meV": 0, "valence_spin_splitting_coefficient_α_eV_Å": 0, "conduction_spin_splitting_meV": 0, "conduction_spin_splitting_coefficient_α_eV_Å": 0}, "structure": {"cell": {"a": 13.948, "b": 8.591, "c": 9.937, "beta": 93.98}, "sites": [["Ca", "4e", 0, 0.0288, 0.25], ["Ca", "8f", 0.2468, 0.218, 0.1928], ["Al", "8f", 0.2016, 0.1007, 0.5128], ["H", "8f", 0.0525, 0.3658, 0.1271], ["H", "8f", 0.0631, 0.2374, 0.0195], ["H", "8f", 0.13, 0.362, 0.5713], ["S", "4e", 0, 0.6574, 0.25], ["O", "8f", 0.0345, 0.4402, 0.6418], ["O", "8f", 0.0725, 0.2572, 0.1157], ["O", "8f", 0.0782, 0.2389, 0.8089], ["O", "8f", 0.1918, 0.3107, 0.5637], ["F", "8f", 0.0905, 0.0466, 0.576], ["F", "8f", 0.1402, 0.1198, 0.3468], ["F", "8f", 0.2343, 0.0989, 0.9758], ["F", "8f", 0.2359, 0.4413, 0.3206]], "relaxed_in": "r²SCAN", "starting_structure": "a measured one from the Crystallography Open Database"}, "ground_state": {"method": "r²SCAN", "program": "dft", "energy_above_hull_meV_per_atom": 0, "magnetic_order": "none"}, "notes_on_the_results": {"notes": ["Without the coupling, neither edge is a threefold level that lies clear of the other bands, so no split-off energy is given."]}, "run_times": {"this_property": ["r²SCAN+SOC single point with band energies (56 atoms, 18 k-points, with a search for the band edges over many further k-points): 37 s on 16 vCPUs (AMD EPYC)."]}}